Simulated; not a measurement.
{"formula": "Y2ScSi2", "space_group": "P4/mbm", "property": "a calculation that gave no result", "of": {"calculation": "the spins' linear response", "settings": {"transition": "Curie", "functional": "r2SCAN"}}, "method": {"name": "the spins' linear response, for the crystal as relaxed in r²SCAN", "program": "dft"}, "caution": "The crystal's structure or ground state is in some doubt; see the notes after the results.", "structure": {"cell": {"a": 7.253, "c": 4.243}, "sites": [["Y", "4g", 0.176, 0.676, 0], ["Sc", "2b", 0, 0, 0.5], ["Si", "4h", 0.3797, 0.8797, 0.5]], "relaxed_in": "r²SCAN", "starting_structure": "a calculated one from the Open Quantum Materials Database"}, "ground_state": {"method": "r²SCAN", "program": "dft", "energy_above_hull_meV_per_atom": 0, "magnetic_order": "ferromagnetic", "kind_of_order_is_decided_in_this_method": false}, "notes_on_the_results": {"notes": ["The calculation in r²SCAN gave no ordering temperature. In this calculation the moments die, so there is nothing to couple.", "The remaining notes are on the crystal's structure and ground state.", "The magnetic order is undecided, since a rougher run with opposed spins, which are slight within the atomic spheres, ended near or below parallel spins and wasn't followed up. DFT often gives a metal weak moments that the real one lacks, so this one's may not be real."]}, "run_times": {"this_calculation": ["r²SCAN single point (10 atoms, 72 k-points, spin-polarised, light settings): 10 s on 4 vCPUs (AMD EPYC)."]}}